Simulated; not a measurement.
{"formula": "BaYLaPdO5", "space_group": "P4/mbm", "property": "random alloy", "of": {"alloy": "Ba(Y1-xLax)2PdO5", "x": 0.5}, "method": {"name": "r²SCAN on a special quasirandom cell of 108 atoms, at 0 K and without the entropy of mixing; the gap is HSE06's without spin–orbit coupling, self-consistent on one k-point, plus what a dense mesh adds in the end members, and with degenerate band edges averaged", "program": "The DFT code, and icet 4.0 for the arrangement", "known_error": "In our tests on nine compounds of Pd, Pt or Ir without moments, none an oxide, fluoride or chloride, HSE06 missed the measured gap by 0.3 eV on average, either way; in 15 alloys, mostly of tetrahedral semiconductors, its bowing was 0.2 eV off on average."}, "notes": ["A point with no name holds a band edge of an end member, and in the alloy may lie on a valley's slope.", "The distances are means over each shared site's 8 nearest atoms.", "Coordinates of k are in the reciprocal axes of the conventional cell."], "structure": {"cell": {"a": 6.714, "c": 5.898}, "sites": [["Ba", "2a", 0, 0, 0], [{"Y": 0.5, "La": 0.5}, "4h", 0.1742, 0.6742, 0.5], ["Pd", "2d", 0, 0.5, 0], ["O", "2b", 0, 0, 0.5], ["O", "8k", 0.3588, 0.8588, 0.2517]], "relaxed_in": "r²SCAN", "starting_structure": "one between the relaxed BaY2PdO5 and BaLa2PdO5, both begun in the structure of BaY2PdO5, which is a measured one from the Crystallography Open Database"}, "values": {"band_gap_eV": 4.05, "band_gap_with_spin_orbit_eV": 4.04, "gap_type": "indirect", "valence_top_at": "Z", "conduction_bottom_at": "near k = (0.32, 0.25, 0.5)", "least_direct_gap_eV": 4.3, "gaps_to_the_conduction_edge_at_other_points_eV": {"R": 4.09, "near k = (0.18, 0.18, 0.42)": 4.2, "A": 4.2, "Γ": 4.3, "M": 4.43}, "bowing_at_this_x_eV": 0.19, "end_members_gaps_in_this_structure_eV": {"BaY2PdO5": 3.91, "BaLa2PdO5": 4.28}, "mixing_energy_meV_per_atom": 12.3, "interaction_parameter_eV_per_shared_site": 0.221, "formation_energy_eV_per_atom": -2.914, "density_g_per_cm3": 6.89, "volume_Å3_per_atom": 14.77, "volume_above_vegards_law_percent": 0.2, "mean_nearest_neighbour_distances_Å": {"Y–O": 2.44, "La–O": 2.53}}, "ground_state": {"method": "r²SCAN", "program": "dft", "energy_above_hull_meV_per_atom": 15}, "notes_on_the_results": {"notes": ["The structure is the supercell's average, in BaY2PdO5's symmetry, and the atoms lie up to 0.20 Å from its sites. A learned potential took the relaxation's first steps, and DFT finished it.", "The formation energy is relative to bcc Ba, double hcp La, hcp Y (ferromagnetic in r²SCAN, unlike the real metal; the moments lower that metal by about 40 meV per Y atom), fcc Pd (ferromagnetic in r²SCAN, unlike the real metal; the moments lower that metal by about 10 meV per Pd atom) and O₂ molecules."]}, "run_times": {"this_property": ["r²SCAN single point, 2 runs (18 atoms): 14 s (36 k-points, spin-polarised) and 17 s (144 k-points) on 4 vCPUs (AMD EPYC).", "r²SCAN relaxation (18 atoms, 36 k-points, 5 steps): 13 s on 4 vCPUs (AMD EPYC).", "r²SCAN single point with band energies, 3 runs (18 atoms, 36 k-points): from 12 s (bands at 21 k-points) to 16 s (bands at 47 k-points) on 4 vCPUs (AMD EPYC), summing to 42 s.", "The learned potential PET-MAD, first guess at the structure, which DFT may not use (18 atoms): 14 s on 4 vCPUs (AMD EPYC).", "r²SCAN single point, 4 runs (18 atoms): from 16 s (36 k-points, spin-polarised) to 17 s (48 k-points) on 4 vCPUs (AMD EPYC), summing to 66 s.", "r²SCAN relaxation (18 atoms, 36 k-points, 5 steps): 13 s on 4 vCPUs (AMD EPYC).", "r²SCAN relaxation (108 atoms, 2×2×2 k-mesh, 6 steps): 1.7 min on 16 vCPUs (AMD EPYC).", "r²SCAN single point with band energies, 3 runs: from 10 s (18 atoms, 36 k-points, bands at 44 k-points) to 63 s (108 atoms, 1 k-point, bands at 13 k-points) on 16 vCPUs (AMD EPYC), summing to 83 s.", "r²SCAN single point with band energies, 3 runs (18 atoms): from 8 s (6 k-points, bands at 7 k-points) to 14 s (36 k-points, bands at 10 k-points) on 4 vCPUs (AMD EPYC), summing to 30 s.", "The learned potential PET-MAD, relaxations of the shaken end members, with the choice of their supercell (108 atoms): 57 s on 4 vCPUs (AMD EPYC).", "HSE06 single point with band energies, 4 runs (18 atoms, bands at 7 k-points): from 21 s (36 k-points) to 44 s (6 k-points) on 16 vCPUs (AMD EPYC), summing to 1.9 min.", "icet and the learned potential PET-MAD, search for a special quasirandom structure, and its relaxation to start DFT from (108 atoms): 78 s on 4 vCPUs (AMD EPYC).", "r²SCAN+SOC single point with band energies (18 atoms, 6 k-points, bands at 7 k-points): 23 s on 4 vCPUs (AMD EPYC).", "r²SCAN+SOC single point with band energies (18 atoms, 6 k-points, bands at 7 k-points): 9 s on 16 vCPUs (AMD EPYC).", "HSE06 single point with unfolded bands (108 atoms, 1 k-point, bands at 7 k-points): 75 min on 16 vCPUs (AMD EPYC).", "Together these used 22 vCPU-hours.", "Its runs, timed or not, include those on its pure end members."]}}